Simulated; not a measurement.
{"fragment": "Al(C2H5)Cl2", "formula": "AlC2H5Cl2", "face": "CoAl(110)", "about": "Part of a network of reactions for the thermal atomic layer deposition of CoAl on itself. The slab was cut from the crystal at rev-vdW-DF2's lattice (a = 2.839 Å), and is 6.2 Å thick, with its lowest 50% of atoms held and Al and Co outermost. It's the face that NiAl and RhAl have lowest in rev-vdW-DF2, and its surface energy is 5% above that of CoAl's own lowest, (210), at the middle of the film's range of chemical potentials. In rev-vdW-DF2's tests of this slab with Cl, CO and an adatom, a finer k-mesh than the energies' moved an energy of adsorption by up to 0.02 eV (0.8%), a wider cell (where the site was the same) by 0.006 eV (0.3%), and more held layers by 0.04 eV (1.9%), where the percentages are of those energies' mean size. The clean slab has no moment in rev-vdW-DF2, but r²SCAN+rVV10 has a magnetic state that is 41 meV an atom lower, which isn't used.", "method": "Plane-wave PAW DFT. rev-vdW-DF2 made the structures and vibrations, from starts that learned potentials proposed, and r²SCAN+rVV10, optB88-vdW and RPBE are single points on those structures. optB88-vdW is close kin to rev-vdW-DF2, so their agreement shows little, and RPBE has no dispersion, so it binds large fragments too weakly. A star marks what is adsorbed. Each fragment is alone in its cell on a clean face, where a film that grows is crowded and rough. Energies are electronic, with no zero-point energy unless they say so. The slab is Al32Co32, with its lowest 32 atoms held, in a cell of 0.91 nm² by 25 Å, with a dipole correction. Its k-mesh is 2×2 shifted for structures and 3×3 shifted for energies, which are extrapolated from a Gaussian smearing of 0.2 eV. Each energy had a search for lower electronic states. rev-vdW-DF2's also tested for a magnet, and the other methods have spin only where it found one. Free molecules and solids were relaxed in rev-vdW-DF2 too, in cells and meshes of their own, and each method has one cutoff for them and the slab. Atoms count as bonded within 1.22 times the sum of their covalent radii plus 0.1 Å, and hollows of different stacking aren't told apart. Wavenumbers are with the slab held still, so by the reduced mass the stretch of a bond to one of its atoms is too low, by up to about half where that atom is much the lighter.", "search": "The learned potential PET-MAD relaxed 112 starts, which were made by docking it at random sites. It then tried 96 changes to the lowest. Another learned potential relaxed 144 more starts. DFT relaxed 7 of the proposed structures. Its state came from none of those searches' starts, but from a second search or a saddle's descent.", "known_errors": ["Against 9 binding energies of H, O and small molecules on Ru, Rh and Ir, derived from measurements, the mean absolute error was 0.33 eV (29% of the mean size) in rev-vdW-DF2, 0.49 (43%) in r²SCAN+rVV10, 0.33 (29%) in optB88-vdW and 0.29 (25%) in RPBE. In rev-vdW-DF2, all of them were too strong. RPBE's error is mostly that of NH₃ and two alkanes, which it binds too weakly or not at all. In rev-vdW-DF2, 7 differences between them of over 0.2 eV (0.61 on average) were 25% off, and 100% had the right sign. So rev-vdW-DF2 missed our pass mark (0.2 eV and 25%, with differences under 50% off and 85% right in sign). Trends between faces are barely tested. No measured case had a halogen, a precursor or a large ligand, or was on Mo or a compound.", "In all 26 whole reactions that were checked against tabulated enthalpies (of metal halides, carbonyls and RuO₄), all four methods put the way from the gaseous precursor to the film too far uphill, by a mean 1.6 to 1.9 eV a molecule (47% to 57% of the mean size). Their spread doesn't show this error, and how it's shared among the steps is unknown.", "A random 75 early fragments were searched again, about three times as hard and from another seed. In rev-vdW-DF2 that found a state over 0.1 eV lower (3% of a mean formation energy) in 6 of them, by at most 0.8 eV. The larger ones among them had had about 50 to 65 starts on PET-MAD, where later ones have 112."], "first_starts_that_became_something_else_on_PET-MAD": {"Al(C2H5)Cl* + Cl*": 88, "AlCl* + C2H5* + Cl*": 1}, "adsorption_energy_eV": {"reaction": "Al(C2H5)Cl2(g) → Al(C2H5)Cl2*", "rev-vdW-DF2": -1.95, "r²SCAN+rVV10": -2.15, "optB88-vdW": -1.94, "RPBE": -0.79, "range": "1.36 eV, 80% of their mean size (0.21 eV without RPBE)", "signs": "agree"}, "formation_energy_eV": {"reaction": "Al(solid) + 2 CH4(g) + 2 HCl(g) → Al(C2H5)Cl2* + 2.5 H2(g)", "rev-vdW-DF2": -2.7, "r²SCAN+rVV10": -2.82, "optB88-vdW": -2.95, "RPBE": -1.28, "range": "1.67 eV, 69% of their mean size (0.25 eV without RPBE)", "signs": "agree"}, "desorption": {"about": "Whole, by detailed balance with an ideal gas, assuming that every collision sticks with no barrier, on 15 sites a nm². It may react sooner. The adsorbate's atoms vibrate harmonically on a rigid slab, with imaginary modes and those under 50 cm⁻¹ raised to that, which understates the entropy of what is loosely bound.", "°C": [200, 300, 400], "rev-vdW-DF2_zero_point_change_on_adsorbing_eV": -0.0, "free_energy_of_adsorption_at_10_Pa_eV": {"rev-vdW-DF2": [-0.61, -0.34, -0.08], "r²SCAN+rVV10": [-0.82, -0.55, -0.29], "optB88-vdW": [-0.61, -0.34, -0.07], "RPBE": [0.54, 0.81, 1.08]}, "log10_rate_constant_per_s": {"rev-vdW-DF2": [-2.7, 0.8, 3.2], "r²SCAN+rVV10": [-4.9, -1.0, 1.6], "optB88-vdW": [-2.6, 0.8, 3.2], "RPBE": [9.7, 11.0, 11.8], "range": [14.6, 12.0, 10.2], "range_without_RPBE": [2.3, 1.8, 1.6]}}, "in_rev-vdW-DF2": {"bonded": "Al to 2 Al and 1 Co; Cl to 1 Al; Cl to 1 Co", "bonds_to_the_slab_Å": {"Al1–Co(s)": [2.36], "Al1–Al(s)": [2.87, 3.16], "Cl9–Al(s)": [2.5], "Cl10–Co(s)": [2.34]}, "own_bonds_Å": {"Al1–C2": 1.97, "C2–C5": 1.53, "Al1–Cl9": 2.34, "Al1–Cl10": 2.35}, "bader_charge_e": -0.13, "bader_charges_e": {"Al1": 2.08, "C2": -0.64, "C5": 0.03, "Cl9": -0.82, "Cl10": -0.71}, "work_function_eV": {"clean": 5.0, "with_it": 5.07}, "d_band_centre_of_the_bonded_atoms_when_clean_eV": -0.72, "largest_move_of_a_slab_atom_Å": 0.14, "wavenumbers_cm-1": "20 43 54 62 95 103 127 134 187 203 230 252 282 321 585 610 893 927 985 1148 1207 1361 1390 1429 1449 2902 2914 2949 2964 2981", "poses_and_their_eV_above_it_on_the_structures_mesh": [["Al to 2 Al and 1 Co; Cl to 1 Al; Cl to 1 Co", 0.0], ["Al to 2 Al and 1 Co; Cl to 1 Al; Cl to 1 Co", 0.08], ["Al to 2 Al and 1 Co; Cl to 1 Co; Cl to 1 Al", 0.08], ["Al to 1 Al and 2 Co; Cl to 1 Co (×2)", 0.26]], "structure_Å": "Al1 0.00 0.00 2.07; C2 1.13 0.24 3.68; H3 0.49 -0.02 4.55; H4 1.35 1.32 3.75; C5 2.42 -0.59 3.69; H6 2.99 -0.43 4.62; H7 2.22 -1.67 3.61; H8 3.09 -0.32 2.86; Cl9 -2.05 1.04 2.46; Cl10 -0.92 -2.15 2.25; Al(s) -1.94 0.49 0.02; Al(s) 1.40 -1.86 -0.06; Co(s) 0.54 0.45 -0.18; Co(s) -1.12 -1.87 -0.07"}, "doubts": ["Some of these results are doubtful; see the notes after them."], "notes_on_the_results": {"doubts": ["In DFT 2 of its 7 starts didn't stay whole, and the lowest of those became Al(C2H5)Cl* + Cl*, so this minimum may be a high and short-lived one, whose energy is no guide to how strongly the face binds it."]}, "run_times": ["a search for a fragment's poses with the learned potential PET-MAD (74 atoms): 549 s on 16 vCPUs (AMD EPYC).", "relaxations with a learned potential, and not DFT (74 atoms): 30 s on one shared H100.", "rev-vdW-DF2 relaxation of a slab, 8 runs (64 to 74 atoms): 17 to 492 s each on 16 vCPUs (AMD EPYC, Intel Xeon).", "rev-vdW-DF2 single point on a slab, with a search for lower electronic states, 3 runs (64 to 74 atoms): 11 to 272 s each on 16 vCPUs (AMD EPYC).", "r²SCAN+rVV10 single point on a slab, with a search for lower electronic states, 2 runs (64 to 74 atoms): 66 to 201 s each on 16 vCPUs (AMD EPYC, Intel Xeon).", "optB88-vdW single point on a slab, with a search for lower electronic states, 2 runs (64 to 74 atoms): 23 to 31 s each on 16 vCPUs (AMD EPYC).", "RPBE single point on a slab, with a search for lower electronic states, 2 runs (64 to 74 atoms): 18 to 24 s each on 16 vCPUs (AMD EPYC).", "rev-vdW-DF2 force constants of an adsorbate by finite differences in the DFT code, 2 runs (74 atoms): 249 to 460 s each on 16 vCPUs (AMD EPYC, Intel Xeon)."]}